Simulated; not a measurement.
{"formula": "MgZr2Ni", "space_group": "P4mm", "property": "Bader charges", "method": {"name": "r²SCAN, with Bader's analysis of the density", "program": "our DFT code", "known_error": "In our tests on over 100 crystals, our DFT code's and VASP's mean charges of an element differed by 0.01 e in the median, and by about 0.3 e at most, in perchlorates, where our DFT code's match a calculation with all the electrons."}, "notes": ["Sites are numbered by element in the order of the structure's list, and are given only where an element's atoms differ by 0.05 e or more.", "A Bader charge is not an oxidation state: in a salt it's usually smaller, and in an alloy it also counts how the atoms share the space.", "Our own script averages the atoms' charges, and gives any maximum of the density on a bond between two like atoms of a non-metal or metalloid to those atoms.", "Electrons between the atoms, as in an electride, count as an atom's unless the density has a maximum there."], "values": {"mean_charges_e": {"Mg": 1.31, "Zr": 0.25, "Ni": -1.82}, "charges_of_unlike_sites_e": {"Zr1": 0.95, "Zr2": -0.45}, "mean_basin_volumes_Å3": {"Mg": 8.1, "Zr": 22.4, "Ni": 24.1}}, "structure": {"cell": {"a": 3.2, "c": 7.51}, "sites": [["Mg", "1a", 0, 0, 0], ["Zr", "1a", 0, 0, 0.4045], ["Zr", "1b", 0.5, 0.5, 0.6918], ["Ni", "1b", 0.5, 0.5, 0.2114]], "relaxed_in": "r²SCAN", "starting_structure": "a calculated one from the Alexandria database"}, "ground_state": {"method": "r²SCAN", "program": "our DFT code", "energy_above_hull_meV_per_atom": 100, "magnetic_order": "none"}, "run_times": {"this_property": ["Our DFT code, r²SCAN single point with Bader charges (4 atoms, 2,700 k-points): 27 s on 4 vCPUs (AMD EPYC)."]}}